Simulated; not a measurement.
{"formula": "ScNi3Ga2", "space_group": "P6/mmm", "property": "electric field gradients and quadrupole couplings", "method": {"name": "r²SCAN", "program": "our DFT code", "known_error": "In our tests on 74 crystals, 83 quadrupole couplings of various elements lay typically 10% from the measured ones, and within 25% four times in five, though small ones can be far off."}, "notes": ["The gradients are for atoms at rest. Vzz is the tensor's principal value of largest size. A coupling is the size of eQVzz/h, for the isotope's tabulated quadrupole moment Q (Stone, IAEA, INDC(NDS)-0833, 2021).", "The gradient at Ni is less sure than the known error says. In our repeats of gradients over 0.3 × 10²¹ V/m² that passed our other checks, our DFT code's and VASP's sizes differed by over a quarter at 17 of 48 sites of Ni and 12 of 44 of Ir, against 4% of all others."], "caution": "Some of these results are doubtful; see the notes after them.", "structure": {"cell": {"a": 5.024, "c": 3.791}, "sites": [["Sc", "1a", 0, 0, 0], ["Ni", "3g", 0.5, 0, 0.5], ["Ga", "2c", "1/3", "2/3", 0]], "relaxed_in": "r²SCAN", "starting_structure": "a calculated one from the Alexandria database"}, "values": {"sites": {"Sc": {"Vzz_1e21_V_per_m2": 0.67, "asymmetry": 0.0, "isotope": "45Sc", "quadrupole_coupling_size_MHz": 3.56, "highest_NQR_line_MHz": 0.763}, "Ni": {"Vzz_1e21_V_per_m2": 0.99, "asymmetry": 0.92, "isotope": "61Ni", "quadrupole_coupling_size_MHz": 3.86, "highest_NQR_line_MHz": 2.18}, "Ga": {"Vzz_1e21_V_per_m2": -9.16, "asymmetry": 0.0, "Vzz_axis": "along c", "isotope": "69Ga", "quadrupole_coupling_size_MHz": 37.9, "highest_NQR_line_MHz": 18.9}}}, "ground_state": {"method": "r²SCAN", "program": "our DFT code", "energy_above_hull_meV_per_atom": 53, "magnetic_order": "none"}, "notes_on_the_results": {"notes": ["By Löwdin's projections, Ga's p orbital along the axis of Vzz holds 1.00 electrons, and the two across it 0.85 each on average. These counts move charge from anions to cations, so they compare only between sites with like neighbours, and to about 0.03 electron. In our tests an imbalance of under 0.2 electron followed the gradient poorly.", "At Sc and Ni, a coarser mesh of k-points may change the gradient by up to a quarter, or by 0.04 × 10²¹ V/m² where it is small.", "Where the asymmetry is near 1, Vzz's sign and axis say little.", "The remaining notes are on the crystal's structure and ground state.", "The crystal lies 53 meV per atom above another structure of this formula, one from OQMD in space group P6_3/mmc."]}, "run_times": {"this_property": ["Our DFT code, r²SCAN single point with electric field gradients, 2 runs (6 atoms): 20 s (2,873 k-points) and 34 s (5,632 k-points) on 4 vCPUs (Intel Xeon).", "Our DFT code, r²SCAN single point (6 atoms, 1,300 k-points): 17 s on 4 vCPUs (Intel Xeon).", "Together these used 4.7 vCPU-minutes."]}}